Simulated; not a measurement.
{"formula": "EuIr2P2", "space_group": "P3_221", "property": "electric field gradients and quadrupole couplings", "method": {"name": "r²SCAN", "program": "dft", "known_error": "These runs use the DFT code's usual PAW data, as the ground state did."}, "notes": ["The gradients are for atoms at rest. Vzz is the tensor's principal value of largest size. A coupling is the size of eQVzz/h, for the isotope's tabulated quadrupole moment Q (Stone, IAEA, INDC(NDS)-0833, 2021). A site's number counts its element's sites in the structure's order.", "Spin–orbit coupling is left out, which can move the gradients at and beside Eu and Ir. In our tests it moved some heavy elements' by next to nothing, and Bi's in Bi₂Se₃ by over half.", "We haven't compared a gradient at Eu with measurement, so the known error doesn't cover it.", "The gradients are those of the magnetic state, whose order, uneven filling of the orbitals or slight distortion can give a site a gradient or an asymmetry that the structure's symmetry forbids. Where it makes a site's atoms differ, the largest is given. An NQR line leaves out the hyperfine field of that order, which would split it.", "The remaining notes are on the crystal's structure and ground state.", "r²SCAN can make the volume of a compound of divalent Eu 5% too small.", "r²SCAN puts europium's filled 4f states too high, so the real gap may be much wider than r²SCAN's.", "The ground state's band edges weren't searched for again with spin–orbit coupling, so its gap with that may be too wide. The ground state's two gaps alone don't show whether spin–orbit coupling has inverted the bands.", "With spin–orbit coupling a gap in r²SCAN is usually too narrow, unless the bands are inverted, so it needn't be nearer the real one than the gap without.", "r²SCAN can choose the wrong magnetic order, or give one to a crystal that really has none."], "caution": "Some of these results are doubtful; see the notes after them.", "values": {"sites": {"Eu": {"Vzz_1e21_V_per_m2": -6.53, "asymmetry": 0.8, "isotope": "151Eu", "quadrupole_coupling_size_MHz": 143, "highest_NQR_line_MHz": 38.9}, "Ir1": {"Vzz_1e21_V_per_m2": 17.5, "asymmetry": 0.33, "Vzz_axis": "at 32° to its shortest bond (to P)", "isotope": "191Ir", "quadrupole_coupling_size_MHz": 345, "highest_NQR_line_MHz": 176}, "Ir2": {"Vzz_1e21_V_per_m2": 16.1, "asymmetry": 0.81, "isotope": "191Ir", "quadrupole_coupling_size_MHz": 318, "highest_NQR_line_MHz": 176}, "P": {"Vzz_1e21_V_per_m2": -2.86, "asymmetry": 0.31}}}, "structure": {"cell": {"a": 6.679, "c": 7.08}, "sites": [["Eu", "3a", 0.3964, 0, "2/3"], ["Ir", "3a", 0.8687, 0, "2/3"], ["Ir", "3b", 0.4882, 0, "1/6"], ["P", "6c", 0.1194, 0.7797, 0.0433]], "relaxed_in": "r²SCAN", "starting_structure": "a calculated one from the Materials Project"}, "ground_state": {"method": "r²SCAN", "program": "dft", "energy_above_hull_meV_per_atom": 0, "magnetic_order": "antiferromagnetic"}, "notes_on_the_results": {"notes": ["By Löwdin's projections in the DFT code, Ir1's d orbitals hold 8.03 electrons, and dxy + dx²−y² − (dxz + dyz)/2 − dz² is +0.19, with z along the axis of Vzz; Ir2's d orbitals hold 8.06 electrons, and dxy + dx²−y² − (dxz + dyz)/2 − dz² is −0.03, with z along the axis of Vzz. These counts move charge from anions to cations, so they compare only between sites with like neighbours, and to about 0.03 electron. A positive imbalance makes Vzz more positive, but uneven p orbitals, which aren't counted, often outweigh it.", "The gradient at Ir1 and Ir2 is less sure than the known error says.", "Where the asymmetry is near 1, Vzz's sign and axis say little."]}, "run_times": {"this_property": ["r²SCAN single point with electric field gradients (30 atoms, 72 k-points, spin-polarised): 3.9 min on 16 vCPUs (Intel Xeon).", "r²SCAN single point (30 atoms, 72 k-points, spin-polarised): 3.0 min on 16 vCPUs (AMD EPYC).", "Together these used 1.8 vCPU-hours."]}}